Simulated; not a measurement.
{"formula": "Sc5HfIn6", "space_group": "Immm", "property": "magnetic moments under pressure", "method": {"name": "r²SCAN, from cells of slightly less and more volume with the shape and atoms relaxed, at 0 K", "program": "dft", "known_error": "In our tests of r²SCAN on three strongly magnetic metals, the net moment's fall with pressure was within 12% of the measured one in two of them, but three times too small in YFe₂, and in 29 crystals whose d ln m/d ln V was 1 or more, another meta-GGA found no magnetic order in half, and typically differed by a factor of two in the rest."}, "notes": ["The values leave out spin–orbit coupling.", "The remaining notes are on the crystal's structure and ground state.", "r²SCAN can give a metal moments that are too large, or that the real one lacks, and can choose the wrong order."], "caution": "The crystal's structure or ground state is in some doubt; see the notes after the results.", "values": {"log_moment_slope_with_log_volume": 0.34, "hydrostatic_bulk_modulus_GPa": 75.1}, "structure": {"cell": {"a": 4.483, "b": 8.806, "c": 13.436}, "sites": [["Sc", "2a", 0, 0, 0], ["Sc", "4i", 0, 0, 0.3354], ["Sc", "4j", 0.5, 0, 0.1676], ["Hf", "2d", 0.5, 0, 0.5], ["In", "4h", 0, 0.2512, 0.5], ["In", "8l", 0, 0.2493, 0.1663]], "relaxed_in": "r²SCAN", "starting_structure": "a calculated one from the Alexandria database"}, "ground_state": {"method": "r²SCAN", "program": "dft", "energy_above_hull_meV_per_atom": 11, "magnetic_order": "antiferromagnetic", "kind_of_order_is_decided_in_this_method": false}, "notes_on_the_results": {"notes": ["With 2% less and more volume (steps of 0.02 in ln V), and the shape and atoms relaxed, in the same magnetic order, the pressure changes by +1.58 and −1.43 GPa, which is a bulk modulus of 75.1 GPa. Each 1% of volume changes a by 0.37%, b by 0.26% and c by 0.37%.", "The integral of the spin density's size, which is 0.33 μB per atom, changes by −0.68% when squeezed and by +0.66% when stretched, so d ln m/d ln V is 0.34.", "The remaining notes are on the crystal's structure and ground state.", "The magnetic order is undecided, since the lowest states are too close to rank with confidence."]}, "run_times": {"this_property": ["r²SCAN relaxation in a fixed cell, 8 runs (24 atoms, 162 k-points, spin-polarised): from 21 s (1 step) to 1.8 min (3 steps) on 16 vCPUs, summing to 7.6 min."]}}